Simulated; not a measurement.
{"formula": "GdAuZn2", "space_group": "Cmcm", "property": "orbital make-up of the electronic states", "method": {"name": "r²SCAN, with Löwdin's projections of the states", "program": "our DFT code", "known_error": "In our tests on 61 crystals, our DFT code and VASP agreed within 0.05 eV on a centre and 1 point on a share nine times in ten, but another choice of orbitals often changes a share by 10 to 60% of itself, and typically moves a centre by 0.1 eV, or by 0.3 for an early metal's d and 0.7 for a metal's p."}, "notes": ["Our DFT code projects the states on free atoms' orbitals, made orthogonal by Löwdin's method, and our own script averages over energy, so counts and shares are approximate.", "A shell's centre is the mean energy of the middle 80% of its filled states, over all its element's atoms, and its marks are the means around their 10% and 90% points. Its count includes its share of the bonds, so a formally empty shell has one too.", "In our tests against measurement (in arXiv:1505.05245 and arXiv:2007.11150), r²SCAN put the d states of Zn and Cd 1.6 to 3.2 eV too high.", "r²SCAN puts Gd's filled 4f states about 3 eV too high, and its empty ones too low.", "Energies are from the Fermi level, and states are counted down to −12 eV, or −17 for Gd 5d and Zn 3d. A shell may have gaps between its marks, so its centre is a mean and needn't be a level. Weight in a distant band can pull a mark far out, and the centre too.", "Densities of states are of both spins, and are converged to about 5%, except beside narrow peaks and in dips. Those at the Fermi level are averaged over about 0.1 eV, so beside a steep edge they take in its tail.", "The d shell of Gd is wide enough to take in part of the neighbours' states, so its weight in the filled states and at the Fermi level can be too high.", "These states are calculated without spin–orbit coupling, which would split Au 5d and Gd 4f.", "The remaining notes are on the crystal's structure and ground state.", "r²SCAN can choose the wrong magnetic order in a metal."], "caution": "Some of these results are doubtful; see the notes after them.", "values": {"filled_shells": {"Gd 5d": {"electrons_per_atom": 2.7, "centre_eV": -2.37, "lower_mark_eV": -6.4, "upper_mark_eV": -0.2}, "Gd 4f": {"electrons_per_atom": 7.1, "centre_eV": -5.51, "lower_mark_eV": -5.6, "upper_mark_eV": -5.3}, "Au 5d": {"electrons_per_atom": 9.6, "centre_eV": -5.04, "lower_mark_eV": -6.5, "upper_mark_eV": -4.1}, "Zn 3d": {"electrons_per_atom": 10.0, "centre_eV": -7.39, "lower_mark_eV": -7.8, "upper_mark_eV": -6.8}}, "states_at_the_fermi_level_per_eV_per_atom": 0.64, "mean_states_per_eV_per_atom_in_ranges_from_the_fermi_level": {"−1.5 to 0 eV": 0.47, "−0.3 to 0 eV": 0.65, "0 to 0.3 eV": 0.49, "0 to 1.5 eV": 0.43}, "shares_at_the_fermi_level_percent": {"Gd 5d": 50, "Au 5d": 3, "Gd 4f": 2, "Zn 3d": 1, "the rest": 44}, "states_at_the_fermi_level_per_eV_per_atom_of_its_element": {"Gd 5d": 1.26, "Gd 4f": 0.063, "Au 5d": 0.077, "Zn 3d": 0.011}}, "structure": {"cell": {"a": 4.509, "b": 10.041, "c": 6.731}, "sites": [["Gd", "4c", 0, 0.0894, 0.25], ["Au", "4c", 0, 0.794, 0.25], ["Zn", "8f", 0, 0.378, 0.0602]], "relaxed_in": "r²SCAN", "starting_structure": "a calculated one from the Alexandria database"}, "ground_state": {"method": "r²SCAN", "program": "our DFT code", "energy_above_hull_meV_per_atom": 9, "magnetic_order": "ferromagnetic"}, "notes_on_the_results": {"notes": ["Within 1.5 eV of the Fermi level the density of states, per eV and atom and averaged over about 0.1 eV, is highest (2.49) at the upper end of that range. Within 1.5 eV of the Fermi level it is lowest (0.29) at −1.40 eV.", "The rest of the states lies in shells that aren't named, such as most elements' outer s, or in no orbital, as between the atoms. At the Fermi level it is so large that the named shells are a poor description. Most metals' empty p shells aren't projected on, so their neighbours' counts and shares take in part of that weight."]}, "run_times": {"this_property": ["Our DFT code, r²SCAN single point with density of states (8 atoms, 486 k-points, 2,560-point k-mesh for the density of states, spin-polarised): 78 s on 16 vCPUs (Intel Xeon)."]}}